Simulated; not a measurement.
{"formula": "MnSbS2Cl", "space_group": "Pnma", "property": "refractive index and optical absorption", "method": {"name": "r²SCAN+rVV10 by independent particles, moved to HSE06's gap, without excitons, local fields, phonons or spin–orbit coupling", "program": "dft", "known_error": "We have no test on magnets, and in our tests on 54 other crystals with direct gaps over 1.2 eV, it missed the refractive index measured below the gap by 3% on average."}, "notes": ["In a magnet one shift for all transitions is crude, and those within an ion's own shell, which colour many such crystals, are missing. Its magnetic order, with its orbitals, has less symmetry than the given structure, and so adds to any difference between polarisations. Domains, or warmth, would average that part out. If p, d or f levels of Sb form a band edge, spin–orbit coupling mixes them, which can brighten a weak or forbidden transition, though not one that parity forbids, and can shrink the spread between polarisations.", "Spin–orbit coupling, which is left out, narrows the band gap by an estimated 0.10 eV, and may move the onsets by as much.", "The onsets share the error of HSE06's gap. We have no test on such magnets, and in our tests on 44 magnetic insulators of 3d metals HSE06 missed the measured gap by 0.7 eV on average.", "The remaining notes are on the crystal's structure and ground state.", "Without a U, the gap in r²SCAN+rVV10 of a compound with moments on an open d shell can be several times too narrow.", "r²SCAN+rVV10 can choose the wrong magnetic order, or give one to a crystal that really has none."], "caution": "Some of these results are doubtful; see the notes after them.", "structure": {"cell": {"a": 9.403, "b": 3.805, "c": 12.167}, "sites": [["Mn", "4c", 0.0004, 0.25, 0.2352], ["Sb", "4c", 0.3089, 0.25, 0.9638], ["S", "4c", 0.0522, 0.25, 0.6152], ["S", "4c", 0.2442, 0.25, 0.3227], ["Cl", "4c", 0.439, 0.25, 0.6124]], "relaxed_in": "r²SCAN+rVV10", "starting_structure": "a calculated one from the Materials Project"}, "values": {"refractive_index_at_long_wavelengths": 2.77, "electronic_permittivity": 7.7, "refractive_index_at_589_nm": 3.05, "refractive_index_at_589_nm_by_polarisation": {"along a": 2.86, "along b": 3.24, "along c": 3.03}, "birefringence_at_long_wavelengths": 0.269, "birefringence_at_589_nm": 0.379, "abbe_number": null, "onset_of_direct_absorption_at_1_per_μm_eV": 2.84, "onset_above_band_gap_eV": 0.29, "onset_of_direct_absorption_at_10_per_μm_eV": 3.07, "direct_absorption_at_589_nm_per_μm": 0, "efficiency_of_an_ideal_solar_cell_0.5_μm_thick_by_direct_absorption_percent": 6.4}, "ground_state": {"method": "r²SCAN+rVV10", "program": "dft", "energy_above_hull_meV_per_atom": 0, "magnetic_order": "antiferromagnetic"}, "notes_on_the_results": {"notes": ["Every transition is moved up by 0.74 eV, which makes the least direct gap 2.67 eV, as in HSE06. The band gap in HSE06 is 2.55 eV, and without phonons nothing is absorbed between the two.", "The transition across r²SCAN+rVV10's least direct gap is forbidden or nearly so: its Kane energy 2|p|²/m is under 0.01 eV. The first transition at that point whose mean Kane energy is 1 eV or more lies 0.40 eV higher.", "Some polarisation reaches 1 per μm at 2.78 eV, and at 2.89 eV all of them do, a spread of 0.10 eV. By axis, it is first reached at 2.88 eV along a, 2.88 eV along b and 2.78 eV along c.", "Up to 10 eV, the mean ε₂, smoothed, has a peak of 11 at 4.1 eV.", "The mean index rises by 0.2783 from 656 to 486 nm, for an Abbe number of 7.4, which doesn't count, since the crystal absorbs at or near those wavelengths.", "Sunlight (AM1.5G) offers 5.7 mA/cm² above the band gap of 2.55 eV, of which a film 500 nm thick on a mirror, with no reflection at its front, absorbs 3.1 by direct transitions. With only the radiative loss of a perfect absorber with that gap, a film's efficiency would be 6.4%.", "The order of its spins splits polarisations that the given structure makes alike, so the spread of the onsets is unsure, and the birefringence may owe something to that order."]}, "run_times": {"this_property": ["HSE06 single point with band energies (40 atoms, 12 k-points, bands at 7 k-points, spin-polarised): 2.8 min on 32 vCPUs (AMD EPYC).", "r²SCAN+rVV10 single point with independent-particle optics, 2 runs (40 atoms, 54 k-points, spin-polarised): 1.9 min (1 k-point for the optics, 105 empty bands) and 67 min (203 empty bands) on 16 vCPUs (AMD EPYC).", "Together these used 20 vCPU-hours."]}}